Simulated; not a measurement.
{"formula": "Cs2AgBiBr6", "space_group": "Fm-3m", "property": "the elastic constants, and the bulk, shear and Young's moduli", "method": {"name": "small strains, starting from the crystal as relaxed in BEEF-vdW", "program": "VASP 6.6.1", "run_in": "BEEF-vdW", "as_run": ["VASP strained the relaxed crystal, in BEEF-vdW."], "in_general": "The cell is strained slightly along each independent direction, its atoms are relaxed, and the elastic constants are read from the stresses, in the ground state's own method and magnetic order. The moduli are Hill's means for a dense polycrystal at 0 K. They say how a perfect crystal gives at first, and nothing of when it yields or breaks. Our DFT code, VASP or ABINIT gives the forces and stresses, and our own scripts fit the constants to them. Outside our DFT code they also relax the atoms, and they correct VASP's stress for its cutoff."}, "notes": ["VASP strained the relaxed crystal, in BEEF-vdW."], "structure": {"cell": {"a": 11.635}, "sites": [["Cs", "8c", 0.25, 0.25, 0.25], ["Ag", "4a", 0, 0, 0], ["Bi", "4b", 0.5, 0.5, 0.5], ["Br", "24e", 0.2505, 0, 0]], "relaxed_in": "BEEF-vdW", "starting_structure": "a calculated one from the Materials Project"}, "values": {"bulk_modulus_in_GPa": 19, "shear_modulus_in_GPa": 7, "Young's_modulus_in_GPa": 19}, "notes_on_the_results": {"notes": ["Elastic constants in GPa (atoms relaxed under strains of about 1%): C₁₁ = 28.2, C₁₂ = 13.7, C₄₄ = 7.1.", "A polycrystal, by Hill's mean: bulk modulus 18.5 GPa, shear modulus 7.1 GPa, Young's modulus 19.0 GPa, Poisson's ratio 0.33."]}, "run_times": {"this_calculation": ["The learned potential PET-OMat, finite-difference Hessian to precondition DFT's relaxation, 3 runs (10 atoms): 9 to 10 s each on 4 vCPUs (AMD EPYC), summing to 29 s.", "VASP, BEEF-vdW relaxation in a fixed cell for the elastic constants, 3 runs (10 atoms, 4×4×4 k-mesh): from 71 s (1 step) to 4.5 min (3 steps) on 16 vCPUs, summing to 9.9 min.", "Together these used 2.7 vCPU-hours."]}}